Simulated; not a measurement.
{"formula": "Ta2V0.5Fe0.5O6", "space_group": "P4_2/mnm", "property": "random alloy", "of": {"alloy": "Ta2V1-xFexO6", "x": 0.5}, "method": {"name": "r²SCAN+U (U = 2.5 eV on Fe and 1 eV on V) on a special quasirandom cell of 108 atoms, at 0 K and without the entropy of mixing; the gap is HSE06's without spin–orbit coupling, from that cell's highest filled level to its lowest empty one", "program": "The DFT code, and icet 4.0 for the arrangement", "known_error": "In our tests on 44 magnetic insulators of 3d metals, HSE06 missed the measured gap, mostly an edge of absorption, by 0.7 eV on average, and was usually too wide."}, "notes": ["The gap is that of one small arrangement, whose outermost levels may lie on a few atoms, so it can differ in a larger cell.", "In our tests two codes' mixing energies differed by up to 1.3 meV per atom, which here would be 0.05 eV in the interaction parameter.", "r²SCAN+U can choose the wrong magnetic order for an end member, or give one to a crystal that really has none.", "The cell has only 12 shared sites, so it is a rough stand-in for a random alloy.", "The distances are means over each shared site's 6 nearest atoms.", "The formation energy is relative to bcc Ta, Fe's fitted energy, V's fitted energy and O₂'s fitted energy.", "Our list of phases has no other structure of this formula, so none was compared."], "values": {"band_gap_eV": 1.6, "mixing_energy_meV_per_atom": 0.0, "interaction_parameter_eV_per_shared_site": 0.002, "formation_energy_eV_per_atom": -2.95, "net_spin_moment_μB_per_atom": 0.0, "mean_sizes_of_spin_moments_in_atomic_spheres_μB": {"Fe": 3.48, "V": 2.15}, "density_g_per_cm3": 8.12, "volume_Å3_per_atom": 11.61, "volume_above_vegards_law_percent": 0.0, "mean_nearest_neighbour_distances_Å": {"V–O": 2.13, "Fe–O": 2.14}}, "structure": {"cell": {"a": 4.773, "c": 9.175}, "sites": [["Ta", "4e", 0, 0, 0.3307], [{"V": 0.5, "Fe": 0.5}, "2a", 0, 0, 0], ["O", "4f", 0.3122, 0.3122, 0], ["O", "8j", 0.2942, 0.2942, 0.3217]], "relaxed_in": "r²SCAN+U", "starting_structure": "one between the relaxed Ta2VO6 and FeTa2O6, both begun in the structure of Ta2VO6, which is a measured one from the Crystallography Open Database"}, "ground_state": {"method": "r²SCAN+U", "program": "dft", "energy_above_hull_meV_per_atom": 0}, "notes_on_the_results": {"notes": ["The cell's spins were started in the antiferromagnetic order that was found for FeTa2O6, with its ions' orbitals filled as in the end members. No other start was tried, so a lower state may exist, and a real alloy's spins may be disordered. The mixing energy is taken from each end member's own lowest state, which for Ta2VO6 is antiferromagnetic.", "The structure is the supercell's average, in Ta2VO6's symmetry, and the atoms lie up to 0.03 Å from its sites. A learned potential took the relaxation's first steps, and DFT finished it."]}, "run_times": {"this_property": ["r²SCAN+U single point, 18 runs: from 7 s (18 atoms, 75 k-points, light settings) to 42 s (36 atoms, 32 k-points, spin-polarised, light settings) on 4 vCPUs (AMD EPYC), summing to 4.8 min.", "r²SCAN+U single point, 11 runs (spin-polarised): from 8 s (18 atoms, 256 k-points) to 9.5 min (108 atoms, 45 k-points) on 16 vCPUs (AMD EPYC), summing to 13 min.", "r²SCAN+U relaxation, 3 runs (spin-polarised): from 10 s (18 atoms, 75 k-points, 5 steps) to 6.9 min (108 atoms, 18 k-points, 5 steps) on 16 vCPUs (AMD EPYC), summing to 7.2 min.", "r²SCAN+U single point with band energies, 7 runs (spin-polarised): from 20 s (36 atoms, 32 k-points, bands at 14 k-points) to 17 min (108 atoms, 45 k-points, bands at 85 k-points) on 16 vCPUs (AMD EPYC), summing to 33 min.", "r²SCAN+U+SOC single point with band energies (36 atoms, 32 k-points, bands at 14 k-points): 4.9 min on 16 vCPUs (AMD EPYC).", "The learned potential PET-OMat, first guess at the structure, which DFT may not use (18 atoms): 9 s on 4 vCPUs (AMD EPYC).", "r²SCAN+U search for the lowest filling of the orbitals, 2 runs (spin-polarised, light settings): 21 s (36 atoms, 12 k-points) and 35 s (18 atoms, 18 k-points) on 4 vCPUs (AMD EPYC).", "The learned potential PET-OMat, relaxations of the shaken end members, with the choice of their supercell (108 atoms): 51 s on 4 vCPUs (AMD EPYC).", "icet and the learned potential PET-OMat, search for a special quasirandom structure, and its relaxation to start DFT from (108 atoms): 40 s on 4 vCPUs (AMD EPYC).", "HSE06 single point with band energies (108 atoms, 8 k-points, bands at 1 k-point, spin-polarised): 22 min on 32 vCPUs (Intel Xeon).", "Together these used 28 vCPU-hours.", "Of these, the runs added for a random alloy's supercell (methods run: r²SCAN+U, a learned potential, HSE06) used 26 vCPU-hours.", "A calculation may also rest on runs that weren't added for it.", "Its runs, timed or not, include those on its pure end members."]}}